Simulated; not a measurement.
{"formula": "BaCoAl6", "space_group": "P4/mmm", "property": "plasma frequency and Fermi velocity", "method": {"name": "r²SCAN", "program": "The DFT code and BoltzTraP2 26.3.1", "known_error": "In our tests on 28 metals, its plasma frequencies missed the measured ones by 13% in the median and were mostly too high, most of all in the magnets Fe and FeSn, at 1.7 and 2.6 times the measured."}, "notes": ["BoltzTraP2 interpolated the bands from 324 irreducible k-points. The sums over the Fermi surface are at 300 K, without spin–orbit coupling. The plasma frequency is Drude's, unscreened. All electrons are taken to have one mean free path λ, which isn't calculated. Correlations that make electrons heavier are left out.", "The remaining notes are on the crystal's structure and ground state.", "r²SCAN puts the magnetic metals Cr, Fe and Co too low in energy beside many of their compounds, so one that has been made can seem unstable, most of all where that element is among its competing phases."], "values": {"plasma_frequency_eV": 4.44, "rms_fermi_velocity_1e5_m_per_s": 5.8, "resistivity_times_mean_free_path_1e-16_ohm_m2": 15.0, "lowest_plasma_frequency_eV": 3.18, "highest_plasma_frequency_eV": 4.95, "resistivity_times_mean_free_path_along_best_axis_1e-16_ohm_m2": 12.2, "resistivity_times_mean_free_path_along_worst_axis_1e-16_ohm_m2": 27.2}, "structure": {"cell": {"a": 4.287, "c": 8.575}, "sites": [["Ba", "1a", 0, 0, 0], ["Co", "1b", 0, 0, 0.5], ["Al", "2h", 0.5, 0.5, 0.1563], ["Al", "4i", 0, 0.5, 0.3484]], "relaxed_in": "r²SCAN", "starting_structure": "a guess, made by putting other elements into a known structure and scaling its cell"}, "ground_state": {"method": "r²SCAN", "program": "dft", "energy_above_hull_meV_per_atom": 175, "magnetic_order": "none"}, "notes_on_the_results": {"notes": ["The plasma frequency is 4.95 eV in the ab plane and 3.18 along c, with a root mean square of 4.44. On their own k-mesh, these sums have 0.44 states per eV and atom at the Fermi level.", "The resistivity times λ is 12.2 × 10⁻¹⁶ Ω m² in the ab plane and 27.2 along c, with a harmonic mean of 15.0."]}, "run_times": {"this_property": ["r²SCAN single point with band energies, 2 runs (8 atoms, 294 k-points): 6 s (bands at 60 k-points) and 15 s (bands at 135 k-points) on 4 vCPUs (AMD EPYC).", "r²SCAN single point with band energies, 3 runs (8 atoms, 294 k-points): from 5 s (bands at 320 k-points) to 7 s (bands at 324 k-points) on 16 vCPUs (AMD EPYC), summing to 18 s.", "BoltzTraP2, band interpolation and Boltzmann transport, 3 runs (8 atoms, 5 bands): from 4 s (60 irreducible k-points) to 5 s (324 irreducible k-points) on 4 vCPUs (AMD EPYC), summing to 13 s.", "Together these used 7.1 vCPU-minutes."]}}